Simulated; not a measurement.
{"formula": "Rb2CO3", "space_group": "P2_1/c", "property": "orbital make-up of the electronic states", "method": {"name": "r²SCAN, with Löwdin's projections of the states", "program": "our DFT code", "known_error": "In our tests on 61 crystals, our DFT code and VASP agreed within 0.05 eV on a centre and 1 point on a share nine times in ten, but another choice of orbitals often changes a share by 10 to 60% of itself, and typically moves a centre by 0.1 eV, or by 0.3 for an early metal's d and 0.7 for a metal's p."}, "notes": ["Our DFT code projects the states on free atoms' orbitals, made orthogonal by Löwdin's method, and our own script averages over energy, so counts and shares are approximate.", "A shell's centre is the mean energy of the middle 80% of its filled states, over all its element's atoms, and its marks are the means around their 10% and 90% points. Its count includes its share of the bonds, so a formally empty shell has one too.", "What a shell has below the lowest energy that is counted, as in the 2s bands of N, O and F, is left out, so its count can be short.", "Energies are from the valence-band top, and states are counted down to −12 eV, or −17 for Rb 4p. A shell may have gaps between its marks, so its centre is a mean and needn't be a level. Weight in a distant band can pull a mark far out, and the centre too.", "The shares of the highest filled and the lowest empty state are means over any states that are degenerate with them. Those within 0.3 eV can differ, since a flatter band nearby can outweigh that state.", "These states are calculated without spin–orbit coupling, which would split Rb 4p.", "The remaining notes are on the crystal's structure and ground state.", "The gap in r²SCAN is typically 20 to 30% too narrow, by our tests."], "caution": "Some of these results are doubtful; see the notes after them.", "values": {"filled_shells": {"Rb 4p": {"electrons_per_atom": 6.0, "centre_eV": -9.77, "lower_mark_eV": -10.2, "upper_mark_eV": -9.2}, "C 2p": {"electrons_per_atom": 1.4, "centre_eV": -5.6, "lower_mark_eV": -6.0, "upper_mark_eV": -5.5}, "O 2p": {"electrons_per_atom": 4.9, "centre_eV": -2.78, "lower_mark_eV": -6.5, "upper_mark_eV": -0.5}}, "shares_within_0.3_eV_of_the_valence_band_top_percent": {"O 2p": 98, "the rest": 2}, "shares_within_0.3_eV_of_the_conduction_band_bottom_percent": {"O 2p": 1, "C 2p": 1, "the rest": 98}, "shares_of_the_highest_filled_state_percent": {"O 2p": 99, "the rest": 1}, "shares_of_the_lowest_empty_state_percent": {"C 2p": 1, "the rest": 99}}, "structure": {"cell": {"a": 5.866, "b": 10.044, "c": 7.399, "beta": 98.32}, "sites": [["Rb", "4e", 0.2371, 0.2258, 0.474], ["Rb", "4e", 0.2596, 0.5824, 0.3102], ["C", "4e", 0.2521, 0.5823, 0.7401], ["O", "4e", 0.089, 0.6332, 0.8177], ["O", "4e", 0.2379, 0.0397, 0.1826], ["O", "4e", 0.4301, 0.6528, 0.7164]], "relaxed_in": "r²SCAN", "starting_structure": "a measured one from the Crystallography Open Database"}, "ground_state": {"method": "r²SCAN", "program": "our DFT code", "energy_above_hull_meV_per_atom": 0, "magnetic_order": "none"}, "notes_on_the_results": {"notes": ["The highest energy at which Rb 4p holds most of the states is −9.35 eV, and the next band begins 1.60 eV above that.", "The rest of the states lies in shells that aren't named, such as most elements' outer s, or in no orbital, as between the atoms. At the conduction-band bottom it is so large that the named shells are a poor description. Most metals' empty p shells aren't projected on, so their neighbours' counts and shares take in part of that weight."]}, "run_times": {"this_property": ["Our DFT code, r²SCAN single point with density of states (24 atoms, 60 k-points, 480-point k-mesh for the density of states): 51 s on 16 vCPUs (AMD EPYC)."]}}